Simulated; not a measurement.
{"formula": "CoMnSc2O6", "space_group": "P2_1/c", "property": "refractive index and optical absorption", "method": {"name": "r²SCAN+U by independent particles, moved to HSE06's gap, without excitons, local fields, phonons or spin–orbit coupling", "program": "dft", "known_error": "We have no test on magnets, and in our tests on 54 other crystals with direct gaps over 1.2 eV, it missed the refractive index measured below the gap by 3% on average."}, "notes": ["In a magnet one shift for all transitions is crude, and those within an ion's own shell, which colour many such crystals, are missing.", "The onsets share the error of HSE06's gap. In our tests on 44 magnetic insulators of 3d metals, HSE06 missed the measured gap, mostly an edge of absorption, by 0.7 eV on average, and was usually too wide.", "Coordinates of k are in the reciprocal axes of the conventional cell.", "The remaining notes are on the crystal's structure and ground state.", "In our tests on oxides, the gap in r²SCAN with a U missed measured ones by 0.5 eV on average, and was about as often too wide as too narrow.", "r²SCAN+U can choose the wrong magnetic order, or give one to a crystal that really has none."], "structure": {"cell": {"a": 5.009, "b": 5.35, "c": 8.937, "beta": 123.25}, "sites": [["Co", "2a", 0, 0, 0], ["Mn", "2d", 0.5, 0, 0.5], ["Sc", "4e", 0.2153, 0.0736, 0.7444], ["O", "4e", 0.1329, 0.1839, 0.436], ["O", "4e", 0.2432, 0.7052, 0.419], ["O", "4e", 0.4074, 0.0647, 0.2647]], "relaxed_in": "r²SCAN+U (U = 2.3 eV on Co and 1.7 eV on Mn)", "starting_structure": "a guess, made by putting other elements into a known structure and scaling its cell"}, "values": {"refractive_index_at_long_wavelengths": 2.37, "electronic_permittivity": 5.6, "refractive_index_at_589_nm": 2.52, "refractive_index_at_589_nm_by_polarisation": {"at 18° from c": 2.44, "at 15° from a": 2.53, "along b": 2.58}, "birefringence_at_long_wavelengths": 0.101, "birefringence_at_589_nm": 0.134, "abbe_number": 9.6, "onset_of_direct_absorption_at_1_per_μm_eV": 3.05, "onset_above_band_gap_eV": 0.26, "onset_of_direct_absorption_at_10_per_μm_eV": 3.1, "direct_absorption_at_589_nm_per_μm": 0, "efficiency_of_an_ideal_solar_cell_0.5_μm_thick_by_direct_absorption_percent": 3.7}, "ground_state": {"method": "r²SCAN+U", "program": "dft", "energy_above_hull_meV_per_atom": 33, "magnetic_order": "ferromagnetic"}, "notes_on_the_results": {"notes": ["Every transition is moved up by 1.00 eV, which makes the least direct gap 3.02 eV, as in HSE06. The band gap in HSE06 is 2.79 eV, and without a phonon or the flip of a spin nothing is absorbed between the two.", "The transition across r²SCAN+U's least direct gap, at the zone-boundary point k = (0.5, 0, 0), is weak: its Kane energy 2|p|²/m is 0.29 eV, as a mean over polarisations. The first transition at that point whose mean Kane energy is 1 eV or more lies 0.37 eV higher. But absorption is strong just above that gap, so the transition across the least direct gap doesn't describe the edge.", "The polarisations' onsets lie close together: their spread, from where one reaches 1 per μm to where all do, is 0.06 eV.", "Up to 10 eV, the mean ε₂, smoothed, has peaks of 5.4 at 3.6 eV and 6.2 at 8.1 eV.", "Sunlight (AM1.5G) offers 3.2 mA/cm² above the band gap of 2.79 eV, of which a film 500 nm thick on a mirror, with no reflection at its front, absorbs 1.6 by direct transitions. With only the radiative loss of a perfect absorber with that gap, a film's efficiency would be 3.7%."]}, "run_times": {"this_property": ["HSE06 single point with band energies (20 atoms, 36 k-points, bands at 7 k-points, spin-polarised): 98 s on 16 vCPUs (AMD EPYC).", "r²SCAN+U single point with independent-particle optics, 2 runs (20 atoms, 192 k-points, spin-polarised): 87 s (1 k-point for the optics, 67 empty bands) and 19 min (89 empty bands) on 16 vCPUs (AMD EPYC).", "Together these used 5.8 vCPU-hours."]}}